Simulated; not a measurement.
{"formula": "TlAgTeF6", "space_group": "P3", "property": "Bader charges", "method": {"name": "r²SCAN, with Bader's analysis of the density", "program": "our DFT code", "known_error": "In our tests on over 100 crystals, our DFT code's and VASP's mean charges of an element differed by 0.01 e in the median, and by about 0.3 e at most, in perchlorates, where our DFT code's match a calculation with all the electrons."}, "notes": ["A Bader charge is not an oxidation state: in a salt it's usually smaller, and in an alloy it also counts how the atoms share the space.", "Our own script averages the atoms' charges, and gives any maximum of the density on a bond between two like atoms of a non-metal or metalloid to those atoms.", "The values leave out spin–orbit coupling.", "The remaining notes are on the crystal's structure and ground state.", "r²SCAN puts Cu's and Ag's filled d levels too high, so such a compound's gap is typically 1 to 2 eV too narrow, and can close.", "With spin–orbit coupling a gap in r²SCAN is usually too narrow, so it needn't be nearer the real one than the gap without."], "values": {"mean_charges_e": {"Tl": 0.92, "Ag": 0.78, "Te": 2.76, "F": -0.74}, "mean_basin_volumes_Å3": {"Tl": 27.9, "Ag": 24.2, "Te": 14.6, "F": 14.5}}, "structure": {"cell": {"a": 6.425, "c": 4.305}, "sites": [["Tl", "1a", 0, 0, 0], ["Ag", "1b", "1/3", "2/3", 0.468], ["Te", "1c", "2/3", "1/3", 0.4325], ["F", "3d", 0.3177, 0.0178, 0.5484], ["F", "3d", 0.4606, 0.3736, 0.1364]], "relaxed_in": "r²SCAN", "starting_structure": "a calculated one from the Alexandria database"}, "ground_state": {"method": "r²SCAN", "program": "our DFT code", "energy_above_hull_meV_per_atom": 57, "magnetic_order": "none"}, "notes_on_the_results": {"notes": ["The remaining notes are on the crystal's structure and ground state.", "The crystal's relaxation began in space group P1 with 9 atoms in the primitive cell, and ended within 0.03 Å of the higher symmetry of space group P3."]}, "run_times": {"this_property": ["Our DFT code, r²SCAN single point with Bader charges (9 atoms, 270 k-points): 20 s on 16 vCPUs (Intel Xeon)."]}}